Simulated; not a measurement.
{"formula": "CsScPuBr6", "space_group": "C2", "property": "refractive index and optical absorption", "method": {"name": "r²SCAN+rVV10 by independent particles, moved to HSE06's gap, without excitons, local fields, phonons or spin–orbit coupling", "program": "dft", "known_error": "We have no test on magnets, and in our tests on 54 other crystals with direct gaps over 1.2 eV, it missed the refractive index measured below the gap by 3% on average."}, "notes": ["In a magnet one shift for all transitions is crude, and those within an ion's own shell, which colour many such crystals, are missing. With Pu, spin–orbit coupling could lower the edge by anything from almost nothing to about 1.2 eV, and no value from this spectrum is corrected for that. If p, d or f levels of Pu form a band edge, spin–orbit coupling mixes them, which can brighten a weak or forbidden transition, though not one that parity forbids, and can shrink the spread between polarisations. r²SCAN+rVV10 misplaces the f levels of Pu, so the transitions from or to them are unreliable.", "Spin–orbit coupling, which is left out, splits a partly filled f shell, and may change the gap and this spectrum markedly.", "The onsets share the error of HSE06's gap. We have no test on such magnets, and in our tests on four magnetic dioxides of actinides HSE06 missed the measured gap by 0.3 eV on average.", "Coordinates of k are in the reciprocal axes of the conventional cell.", "The remaining notes are on the crystal's structure and ground state.", "A partly filled 5f shell has several states in r²SCAN, and a calculation can end in one that is up to 0.1 eV per atom above the lowest, with another gap and another ranking of the magnetic orders. An order of the 5f electrons can distort a crystal far more here than it really does: in our tests it strained a cubic one by 3.5%.", "r²SCAN puts the filled 5f levels of plutonium too high and the empty ones too low, so the real gap may be much wider than r²SCAN's, as it was by 1.5 to 2 eV in our tests of three dioxides.", "r²SCAN+rVV10 can choose the wrong magnetic order, or give one to a crystal that really has none."], "caution": "Some of these results are doubtful; see the notes after them.", "values": {"refractive_index_at_long_wavelengths": 2.14, "electronic_permittivity": 4.59, "refractive_index_at_589_nm": 1.75, "refractive_index_at_589_nm_by_polarisation": {"along a": 1.59, "along b": 1.79, "along c": 1.84}, "birefringence_at_long_wavelengths": 0.681, "birefringence_at_589_nm": 0.249, "abbe_number": null, "onset_of_direct_absorption_at_1_per_μm_eV": 0.9, "onset_above_band_gap_eV": 0.05, "onset_of_direct_absorption_at_10_per_μm_eV": 0.9, "direct_absorption_at_589_nm_per_μm": 1.1, "efficiency_of_an_ideal_solar_cell_0.5_μm_thick_by_direct_absorption_percent": 20.3}, "structure": {"cell": {"a": 7.117, "b": 12.577, "c": 16.199, "beta": 90.11}, "sites": [["Cs", "2a", 0, 0, 0], ["Cs", "2b", 0, 0.014, 0.5], ["Sc", "4c", 0.0098, 0.3375, 0.7504], ["Pu", "4c", 0.0133, 0.6754, 0.25], ["Br", "4c", 0.1368, 0.4949, 0.848], ["Br", "4c", 0.144, 0.4935, 0.3468], ["Br", "4c", 0.1568, 0.1961, 0.8553], ["Br", "4c", 0.1627, 0.1949, 0.3471], ["Br", "4c", 0.1932, 0.8344, 0.8455], ["Br", "4c", 0.1986, 0.8344, 0.353]], "relaxed_in": "r²SCAN+rVV10", "starting_structure": "a calculated one from the Alexandria database"}, "ground_state": {"method": "r²SCAN+rVV10", "program": "dft", "energy_above_hull_meV_per_atom": 55, "magnetic_order": "ferromagnetic", "kind_of_order_is_decided_in_this_method": false}, "notes_on_the_results": {"notes": ["Every transition is moved up by 0.44 eV, which makes the least direct gap 0.90 eV, as in HSE06. The band gap in HSE06 is 0.85 eV, and without phonons nothing is absorbed between the two.", "The transition across r²SCAN+rVV10's least direct gap, at a point near k = (0.3, 1, 0.1), is weak: its Kane energy 2|p|²/m is 0.07 eV, as a mean over polarisations. Several states lie at each end, and the Kane energy is summed over those at one end. No transition at that point up to 3.0 eV higher has a mean Kane energy of 1 eV. But absorption is strong just above that gap, so the transition across the least direct gap doesn't describe the edge.", "Some polarisation reaches 1 per μm at 0.90 eV, and each has done so by 2.48 eV. But they don't all reach it at once until 2.69 eV.", "Up to 8 eV, the mean ε₂, smoothed by 0.1 eV, has 6 peaks, of which the lowest in energy and the most prominent are 6.7 at 0.9 eV, 2.4 at 5.5 eV, 2.8 at 6.7 eV and 3.9 at 7.7 eV.", "Light of 589 nm lies above the direct gap, so the index there is the real part of a complex one, which we haven't tested and which can change fast with the wavelength. The mean index rises by 0.0998 from 656 to 486 nm, for an Abbe number of 7.5, which doesn't count, since the crystal absorbs at or near those wavelengths.", "Sunlight (AM1.5G) offers 52.4 mA/cm² above the band gap of 0.85 eV, of which a film 500 nm thick on a mirror, with no reflection at its front, absorbs 39.7. With only the radiative loss of a perfect absorber with that gap, a film's efficiency would be 20.3%.", "The remaining notes are on the crystal's structure and ground state.", "The crystal's relaxation began in space group P312 with 9 atoms in the primitive cell, and didn't keep that symmetry.", "The ground state's moments on plutonium are the spins alone, without the orbital moments that spin–orbit coupling brings. The real moments on plutonium, and their order, may be quite different, or they may vanish.", "The magnetic order is undecided, since an order that lay near or below parallel spins in rougher runs has no final run on this structure."]}, "run_times": {"this_property": ["HSE06 single point with band energies, 2 runs (18 atoms, 12 k-points, bands at 6 k-points, spin-polarised): 16 to 26 min each on 32 vCPUs.", "PBEsol+U single point, 2 runs (18 atoms, 4 k-points, spin-polarised): 14 to 22 s each on 4 vCPUs (AMD EPYC).", "PBEsol+U search for the lowest filling of the orbitals (18 atoms, 4 k-points, spin-polarised, light settings): 22 s on 4 vCPUs (AMD EPYC).", "r²SCAN+rVV10 single point with independent-particle optics, 2 runs (18 atoms, 75 k-points, spin-polarised): 7.8 min (1 k-point for the optics, 60 empty bands) and 58 min (155 empty bands, k·p interpolation between the k-points) on 16 vCPUs (Intel Xeon).", "Together these used 40 vCPU-hours."]}}